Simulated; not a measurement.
{"formula": "K6SnBr8", "space_group": "R-3", "property": "lattice thermal conductivity", "of": {"temperature_K": 300}, "method": {"name": "the phonons' Boltzmann equation with three-phonon, four-phonon and isotope scattering, and wave-like tunnelling between branches, on forces from r²SCAN+rVV10", "program": "The DFT code, phono3py 4.13 and FourPhonon 1.3, with our own scripts for the force constants", "known_error": "In our tests near 300 K, some in PBEsol, crystals that were too anharmonic for this method or had imaginary modes came out at 0.3 to 4 times the measured value."}, "notes": ["The crystal is taken as perfectly ordered, and any mixing of its elements on one kind of site, as in a solid solution, would usually lower the conductivity, and greatly if their masses differ widely.", "An element's sites are numbered in the order in which the structure lists them.", "Wavevectors q are in the reciprocal axes of the conventional cell.", "The values leave out spin–orbit coupling.", "The remaining notes are on the crystal's structure and ground state.", "The gap of a halide in r²SCAN+rVV10 is typically 25 to 35% too narrow, by our tests.", "With spin–orbit coupling a gap in r²SCAN+rVV10 is usually too narrow, so it needn't be nearer the real one than the gap without."], "caution": "Some of these results are doubtful; see the notes after them.", "structure": {"cell": {"a": 9.607, "c": 19.312}, "sites": [["K", "18f", 0.0147, 0.4002, 0.9219], ["Sn", "3a", 0, 0, 0], ["Br", "6c", 0, 0, 0.3392], ["Br", "18f", 0.0093, 0.2586, 0.0883]], "relaxed_in": "r²SCAN+rVV10", "starting_structure": "a calculated one from the Alexandria database"}, "values": {"conductivity_W_per_m_K": null}, "ground_state": {"method": "r²SCAN+rVV10", "program": "dft", "energy_above_hull_meV_per_atom": 32, "magnetic_order": "none"}, "notes_on_the_results": {"notes": ["The conductivity isn't settled, since in displacements as large as thermal motion's at 300 K the cubic forces are 33.0% of the harmonic ones, and we trust force constants of the lattice at rest only up to 30%. Its phonons' widths are on average 7.9% of their frequencies. The fitted force constants give no imaginary phonon.", "The solution itself came to 0.51 W/(m K), as a mean over directions. That and the figures below may be far off, and count as no values. In our tests, crystals that were too anharmonic mostly came out at 0.4 to 0.9 times their measured conductivities, but CuI at 4 times. The force constants were fitted to the forces in 92 randomly displaced supercells, with Born charges found by perturbation theory with r²SCAN.", "By direction, the solution came to 0.57 W/(m K) in the plane of a and b, and 0.40 along c.", "The heat capacity is 1.19 MJ/(m³ K). In displacements as large as classical thermal motion's, the cubic forces are 33% of the harmonic ones. The strongest bonds set that figure, which says little of a loosely held atom. Over all the modes, most of which carry little heat, the phonons' widths are on average 7.9% of their frequencies. Four-phonon collisions make 11% of the scattering of those that carry the heat.", "Half of the heat is carried by phonons below 22 cm⁻¹, and nine tenths below 67, in a spectrum that reaches 167. Half is carried by free paths of over 11 nm, in modes that hold 0.85% of the heat capacity. Half is carried by phonons that are faster than 1.5 km/s, and half by those that live longer than 6.5 ps. These medians follow whichever modes still carry the heat, so more scattering can raise them.", "By frequency, in steps of 10 cm⁻¹ from zero, the shares of the heat are 12, 32, 25, 14, 4, 2, 2, 2, 1 and 2%, with 4% above 100. By branch, counted from the lowest at each wavevector, the first 6 carry 36, 25, 22, 1, 1 and 1%, and the other 39 together 13%.", "These are the 8 modes with the largest shares of the heat on this mesh of 441 wavevectors, each with its number of equivalent wavevectors, its frequency, speed and lifetime, and their joint share: branch 1 at q = (1/7, 0, 0), ×6, 7 cm⁻¹, 1.3 km/s, 69 ps, 6.2%; branch 3 at q = (1/7, 0, 0), ×6, 18 cm⁻¹, 3.1 km/s, 9.9 ps, 5.3%; branch 2 at q = (1/7, 0, 0), ×6, 11 cm⁻¹, 1.8 km/s, 17 ps, 3.2%; branch 3 at q = (1/7, 0, 1/3), ×6, 22 cm⁻¹, 2.6 km/s, 9.1 ps, 3.1%; branch 3 at q = (0, 1/7, 1/3), ×6, 22 cm⁻¹, 2.6 km/s, 8.9 ps, 3.1%; branch 2 at q = (0, 0, 1/3), ×2, 7 cm⁻¹, 1.1 km/s, 99 ps, 2.6%; branch 1 at q = (0, 0, 1/3), ×2, 7 cm⁻¹, 1.1 km/s, 99 ps, 2.6%; branch 1 at q = (0, 1/7, 1/3), ×6, 12 cm⁻¹, 1.6 km/s, 16 ps, 2.2%. The modes nearest Γ also stand for the longer waves that the mesh misses, so their shares, and those of the lowest frequencies, depend on the mesh.", "It would be 9% higher without four-phonon scattering, the same with one isotope of each element, and the same by relaxation times. Tunnelling between modes gives 34% of it, or 0.17 W/(m K), which is left out of the shares of the heat above. Our own correction for the longest sound waves, which phono3py's mesh samples poorly, gives 10% of the conductivity. In grains of 100 nm, whose walls scatter every phonon, it is 0.46 W/(m K), or 90% as much. That includes 0.17 W/(m K) of tunnelling, which was calculated again with the walls' scattering added to the modes' widths. Of the heat in those grains, tunnelling aside, half is carried below 24 cm⁻¹ and nine tenths below 76, and the lowest three branches carry 79%. With tunnelling, the conductivity within such a grain is 0.51 W/(m K) along a, 0.51 along b and 0.34 along c. Tunnelling isn't calculated again for the mean values without four-phonon scattering and with one isotope of each element, but is held at 0.17 W/(m K).", "By the fitted force constants, the lowest optical mode at Γ is 44 cm⁻¹, with 93% of its kinetic energy on Br (66% on Br2 and 27% on Br1); and the lowest mode of the waves that double the cell, at q = (0, 0, 3/2), is 19 cm⁻¹, moving the atoms mostly perpendicular to c, with 65% of its kinetic energy on Br (49% on Br2 and 17% on Br1), 23% on K and 12% on Sn. Under 40 cm⁻¹ the fit can be off by tens of cm⁻¹, and can hide a weak instability. A mode can be low because its atoms are heavy, so these shares needn't show which atom is held most loosely.", "At 300 K its phonons are strongly damped. Heat then also shifts their frequencies, which is left out, and can change the value by a third or more.", "A separate calculation of its harmonic spectrum, by frozen waves, found no imaginary mode at its own wavevectors.", "The remaining notes are on the crystal's structure and ground state.", "Another structure of this formula, one built by analogy in space group Fm-3m, lies 20 meV per atom below the crystal."]}, "run_times": {"this_property": ["Drawing of randomly displaced supercells: 2 s on 4 vCPUs (AMD EPYC).", "r²SCAN+rVV10 single point, 90 runs: from 4 s (45 atoms, 4 k-points) to 46 s (75 atoms, 4 k-points) on 16 vCPUs, summing to 20 min.", "r²SCAN+rVV10 single point, 6 runs (45 atoms, 2 k-points): 32 to 37 s each on 4 vCPUs (Intel Xeon), summing to 3.3 min.", "r²SCAN DFPT permittivity and Born charges with their ground state (15 atoms, 3×3×3 k-mesh, further k-points of its own for the field's response): 14 s on 16 vCPUs (Intel Xeon).", "phono3py and FourPhonon, phonon Boltzmann transport with three-phonon scattering and randomly sampled four-phonon processes, after a fit of force constants to given forces (15 atoms, 441 three-phonon q-points): 4.4 min on 16 vCPUs (AMD EPYC).", "Together these used 6.9 vCPU-hours."]}}